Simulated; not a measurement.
{"formula": "SrAl2Br8", "space_group": "P2/c", "property": "refractive index and optical absorption", "method": {"name": "r²SCAN+rVV10 by independent particles, moved to HSE06's gap, without excitons, local fields, phonons or spin–orbit coupling", "program": "dft", "known_error": "In our tests on 54 crystals with direct gaps over 1.2 eV, it missed the refractive index measured below the gap by 3% on average, while Abbe numbers were about a quarter too high, and absorption near the edge was often only half the measured."}, "notes": ["Local fields would lower the index and the absorption most for light polarised perpendicular to its layers. In our tests on four layered semiconductors, that index less the one within the layers was 0.2 to 0.6 too high, so a large birefringence may be half the real one, and a small one many times too small or of the wrong sign.", "The onsets rest on HSE06's gap, which is too narrow in such halides, and leave out excitons, which lower a real edge and so take back part of that error. In our tests on five, that gap lay from 1.5 eV under the measured edge of absorption to 0.3 above it.", "The remaining notes are on the crystal's structure and ground state.", "The gap of a halide in r²SCAN+rVV10 is typically 25 to 35% too narrow, by our tests."], "values": {"refractive_index_at_long_wavelengths": 1.78, "electronic_permittivity": 3.17, "refractive_index_at_589_nm": 1.81, "refractive_index_at_589_nm_by_polarisation": {"at 8° from a": 1.8, "nearly perpendicular to the ab plane": 1.82, "along b": 1.82}, "birefringence_at_long_wavelengths": 0.023, "birefringence_at_589_nm": 0.026, "abbe_number": 36, "onset_of_direct_absorption_at_1_per_μm_eV": 5.43, "onset_above_band_gap_eV": 0.18, "onset_of_direct_absorption_at_10_per_μm_eV": 6.42, "direct_absorption_at_589_nm_per_μm": 0, "efficiency_of_an_ideal_solar_cell_0.5_μm_thick_by_direct_absorption_percent": 0.0}, "structure": {"cell": {"a": 7.167, "b": 7.365, "c": 13.528, "beta": 92.52}, "sites": [["Sr", "2e", 0, 0.165, 0.25], ["Al", "4g", 0.1773, 0.255, 0.9145], ["Br", "4g", 0.1293, 0.1705, 0.6171], ["Br", "4g", 0.2658, 0.4904, 0.3282], ["Br", "4g", 0.2374, 0.3284, 0.0791], ["Br", "4g", 0.3522, 0.0069, 0.8679]], "relaxed_in": "r²SCAN+rVV10", "starting_structure": "a guess, made by putting other elements into another crystal's structure, and relaxing or resizing it with learned potentials"}, "ground_state": {"method": "r²SCAN+rVV10", "program": "dft", "energy_above_hull_meV_per_atom": 0, "magnetic_order": "none"}, "notes_on_the_results": {"notes": ["Every transition is moved up by 0.62 eV, which makes the least direct gap 5.26 eV, as in HSE06. That is also its band gap.", "The transition across r²SCAN+rVV10's least direct gap, at Γ, is weak: its Kane energy 2|p|²/m is 0.26 eV, as a mean over polarisations. The first transition at that point whose mean Kane energy is 1 eV or more lies 0.15 eV higher.", "Some polarisation reaches 1 per μm at 5.41 eV, and at 5.70 eV all of them do, a spread of 0.29 eV. The first polarisation lies nearly perpendicular to the ab plane and the last along a, 86° apart.", "Up to 12 eV, the mean ε₂, smoothed by 0.1 eV, has a peak of 5.5 at 8.9 eV."]}, "run_times": {"this_property": ["HSE06 single point with band energies (22 atoms, 8 k-points, bands at 4 k-points): 22 s on 32 vCPUs (Intel Xeon).", "r²SCAN+rVV10 single point with independent-particle optics (22 atoms, 24 k-points, 205 bands, k·p interpolation between the k-points): 54 s on 16 vCPUs (Intel Xeon).", "r²SCAN+rVV10 single point with independent-particle optics (22 atoms, 24 k-points, 1 k-point for the optics, 77 empty bands): 26 s on 16 vCPUs (Intel Xeon).", "Together these used 33 vCPU-minutes."]}}